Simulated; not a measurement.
{"formula": "MnNp2I8", "space_group": "C2/m", "property": "relaxed structure and formation energy", "method": {"name": "r²SCAN+U+rVV10 (U = 1.7 eV on Mn)", "program": "dft", "known_error": "On oxides and halides with a U in our tests, it missed measured formation enthalpies by 0.03 eV per atom and volumes by 2% on average. Its competing phases and elements may have used any of our builds."}, "notes": ["The energies of the metals with a U, and of O₂, F₂ and Cl₂, each have a shift that is fitted to measured formation enthalpies.", "A label such as I1 counts that element's sites, in the structure's order.", "The formation energy is relative to Mn's fitted energy, α-Np and solid I₂.", "Our list of phases has no other structure of this formula, so none was compared.", "A partly filled 5f shell has several states in r²SCAN, and a calculation can end in one that is up to 0.1 eV per atom above the lowest, with another gap and another ranking of the magnetic orders.", "The moments on neptunium are the spins alone, without the orbital moment, which opposes the spin and is usually as large or larger. The real moments on neptunium, and their order, may be quite different, or they may vanish.", "Neptunium has no stable isotope, so this crystal is radioactive.", "The calculation leaves out spin–orbit coupling, which may narrow its gap.", "r²SCAN+U+rVV10 can choose the wrong magnetic order, or give one to a crystal that really has none."], "caution": "Some of these results are doubtful; see the notes after them.", "values": {"formation_energy_eV_per_atom": -1.248, "energy_above_hull_meV_per_atom": 20, "band_gap_eV": 1.53, "gap_is_direct": false, "least_direct_gap_eV": 1.58, "density_g_per_cm3": 6.13, "volume_Å3_per_atom": 38.0, "magnetic_order": "ferromagnetic", "kind_of_order_is_decided_in_this_method": false, "net_moment_μB_per_formula_unit": 13.0, "dimensions_of_bonding": 2, "is_polar": false, "nearest_neighbours_Å": {"Mn–I": 2.9, "Np–I": 3.11}, "neighbours": {"Mn": "6 I (4 at 2.90 and 2 at 2.94 Å) [MnI₆ octahedron, angles 85 to 95°]", "Np": "8 I at 3.11 to 3.48 Å", "I1": "2 Np at 3.11 Å (87° apart)", "I2": "1 Mn at 2.94 Å and 2 Np at 3.28 Å", "I3": "3 Np (2 at 3.24 and 1 at 3.48 Å)", "I4": "2 Mn at 2.90 Å (95° apart) and 1 Np at 3.43 Å"}, "lowest_mixture_of_other_formulas": [{"formula": "NpI3", "space_group": "Cmcm", "share_of_atoms": 0.727, "formation_energy_eV_per_atom": -1.425, "structure_is_from": "the Materials Project"}, {"formula": "MnI2", "space_group": "P-3m1", "share_of_atoms": 0.273, "formation_energy_eV_per_atom": -0.848, "structure_is_from": "the Materials Project"}], "energy_above_that_mixture_meV_per_atom": 20}, "structure": {"cell": {"a": 23.331, "b": 4.268, "c": 8.449, "beta": 96.38}, "sites": [["Mn", "2a", 0, 0, 0], ["Np", "4i", 0.3447, 0, 0.6769], ["I", "4i", 0.1063, 0, 0.5395], ["I", "4i", 0.1268, 0, 0.0309], ["I", "4i", 0.2595, 0, 0.3122], ["I", "4i", 0.4918, 0, 0.7663]], "relaxed_in": "r²SCAN+U+rVV10 (U = 1.7 eV on Mn)", "before_relaxation": {"source": "a calculated one from the Alexandria database", "space_group": "C2/m", "cell": {"a": 22.596, "b": 4.155, "c": 10.268, "beta": 92.84}, "sites": [["Mn", "2a", 0, 0, 0], ["Np", "4i", 0.3532, 0, 0.7288], ["I", "4i", 0.0998, 0, 0.4673], ["I", "4i", 0.1284, 0, 0.03], ["I", "4i", 0.2524, 0, 0.2948], ["I", "4i", 0.4993, 0, 0.8035]]}}, "notes_on_the_results": {"notes": ["DFT reaches this structure both by itself and after a learned potential has taken the relaxation's first steps. No distortion of lower symmetry was looked for, except any that an order of spins or orbitals brings, so the crystal may be unstable against one.", "The hull is built from a list of measured and predicted phases of these elements, in the same method. Most of those were relaxed by a learned potential and then loosely by DFT, which in a few left the potential's cell as it was. Where a further search of such a phase's structure and magnetic order ended lower and lowers the hull, that result counts.", "The crystal's relaxation moved far from the starting structure.", "Through its 6 I, Mn shares edges with 2 Mn and 4 Np. Through its 8 I, Np shares faces with 2 Np, and edges with 2 Mn and 2 Np.", "The strongest bonds, judged by their lengths, form layers, and the shortest contact between those is I–I at 4.06 Å.", "The magnetic order is undecided, since the runs disagree on how the lowest states rank.", "Occupations of the d shells' natural orbitals, out of 1 for each spin, with U = 1.7 eV on Mn: Mn, majority 1.00 × 5 and minority 0.12, 0.11, 0.02 × 3.", "The band gap is indirect, from the zone-boundary point k = (0, 0, 0.5) to Γ. Both edges of the gap belong to the majority spin. The least direct gap within one spin lies at Γ. r²SCAN puts the filled 5f levels of neptunium too high and the empty ones too low, so the real gap may be much wider than r²SCAN's, as it was by 1.5 to 2 eV in our tests of three dioxides. Here k is in the reciprocal axes of the conventional cell.", "Its bands and formation energy have no values with spin–orbit coupling, since the further runs for that didn't find the crystal's gap again, even without the coupling. In r²SCAN+U+rVV10 their gaps are 1.38 eV with it and 1.60 eV without it, on their own k-mesh."]}, "run_times": {"relaxation_and_ground_state": ["The learned potential PET-OMat, first guess at the structure, which DFT may not use (11 atoms): 10 s on 4 vCPUs (AMD EPYC).", "r²SCAN+U+rVV10 single point, 5 runs (11 atoms, spin-polarised): from 2.2 min (36 k-points, light settings) to 14 min (24 k-points) on 4 vCPUs (Intel Xeon), summing to 35 min.", "r²SCAN+U+rVV10 single point, 15 runs (spin-polarised, light settings): from 50 s (11 atoms, 40 k-points) to 74 min (22 atoms, 40 k-points) on 16 vCPUs (Intel Xeon), summing to 98 min.", "r²SCAN+U+rVV10 single point (22 atoms, 60 k-points, spin-polarised): 17 min on 32 vCPUs (Intel Xeon).", "r²SCAN+U+rVV10 relaxation, with its SCF unconverged (11 atoms, 24 k-points, spin-polarised): 2.8 min on 16 vCPUs (Intel Xeon).", "r²SCAN+U+rVV10 relaxation, 12 runs (spin-polarised): from 3.5 min (11 atoms, 120 k-points, 2 steps) to 69 min (11 atoms, 24 k-points, 22 steps) on 16 vCPUs (Intel Xeon), summing to 2.7 h.", "r²SCAN+U+rVV10 relaxation, 2 runs (22 atoms, spin-polarised): 21 min (60 k-points, 2 steps) and 26 min (24 k-points, 9 steps) on 32 vCPUs (Intel Xeon).", "r²SCAN+U+rVV10 single point, with its SCF unconverged (22 atoms, 40 k-points, spin-polarised, light settings): 10 min on 16 vCPUs (Intel Xeon).", "r²SCAN+U+rVV10 single point with band energies, 3 runs (11 atoms, spin-polarised): from 39 s (25 k-points, bands at 16 k-points) to 3.3 min (120 k-points, bands at 62 k-points) on 16 vCPUs, summing to 6.4 min.", "r²SCAN+U+rVV10+SOC single point with band energies, 2 runs (11 atoms, 25 k-points): 4.7 min (bands at 16 k-points) and 20 min (with a search for the band edges over many further k-points) on 16 vCPUs (Intel Xeon).", "Together these used 118 vCPU-hours."]}}